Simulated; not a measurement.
{"formula": "C4H14N2O11S2U", "space_group": "C2/c", "property": "spin–orbit splittings at the band edges", "method": {"name": "r²SCAN with spin–orbit coupling", "program": "dft", "known_error": "In our tests on 11 semiconductors with no atom heavier than tellurium, r²SCAN's split-off energies were typically 5% under the measured ones (in Carrier and Wei, arXiv:cond-mat/0403409), while its gaps are usually too narrow, and its spin splittings have had only one test against measurement (Sakano et al., arXiv:1205.3005)."}, "notes": ["The bands, and so the gap, were made self-consistent with spin–orbit coupling, with no atom moved.", "The crystal has an inversion, which with time reversal keeps every level twofold, so no band's spins are split.", "Coordinates of k are in the reciprocal axes of the conventional cell.", "The remaining notes are on the crystal's structure and ground state.", "The gap in r²SCAN+rVV10 is typically 20 to 30% too narrow, by our tests.", "With spin–orbit coupling a gap in r²SCAN+rVV10 is usually too narrow, so it needn't be nearer the real one than the gap without."], "caution": "The crystal's structure or ground state is in some doubt; see the notes after the results.", "structure": {"cell": {"a": 14.643, "b": 7.604, "c": 11.677, "beta": 105.85}, "sites": [["N", "8f", 0.2271, 0.0772, 0.0337], ["H", "8f", 0.026, 0.012, 0.6965], ["H", "8f", 0.12, 0.1962, 0.8996], ["H", "8f", 0.1777, 0.0063, 0.555], ["H", "8f", 0.1737, 0.2845, 0.1133], ["H", "8f", 0.184, 0.0268, 0.85], ["H", "8f", 0.2118, 0.4945, 0.9589], ["H", "8f", 0.2277, 0.3261, 0.7908], ["U", "4e", 0, 0.3801, 0.25], ["C", "8f", 0.1901, 0.1399, 0.9086], ["C", "8f", 0.243, 0.2264, 0.1199], ["O", "4e", 0, 0.06, 0.25], ["O", "8f", 0.0003, 0.2728, 0.4384], ["O", "8f", 0.0073, 0.3677, 0.6354], ["O", "8f", 0.0904, 0.1063, 0.6082], ["O", "8f", 0.1268, 0.3801, 0.2953], ["O", "8f", 0.149, 0.3897, 0.5647], ["S", "8f", 0.0651, 0.286, 0.562]], "relaxed_in": "r²SCAN+rVV10", "starting_structure": "a measured one from the Crystallography Open Database"}, "values": {"r²SCAN_gap_without_the_coupling_eV": 2.56, "r²SCAN_gap_with_the_coupling_eV": 2.3, "valence_top_at": "zone-boundary point k = (1, 0, 0)", "conduction_bottom_at": "zone-boundary point k = (1, 0, 0)", "valence_spin_splitting_meV": 0, "valence_spin_splitting_coefficient_α_eV_Å": 0, "conduction_spin_splitting_meV": 0, "conduction_spin_splitting_coefficient_α_eV_Å": 0}, "ground_state": {"method": "r²SCAN+rVV10", "program": "dft", "energy_above_hull_meV_per_atom": 96, "magnetic_order": "none"}, "notes_on_the_results": {"notes": ["Without the coupling, neither edge is a threefold level that lies clear of the other bands, so no split-off energy is given.", "The remaining notes are on the crystal's structure and ground state.", "The ground state's band edges weren't searched for again with spin–orbit coupling, so its gap with that may be too wide."]}, "run_times": {"this_property": ["r²SCAN single point, 2 runs (68 atoms): 9 s (18 k-points) and 22 s (72 k-points) on 16 vCPUs (AMD EPYC).", "r²SCAN single point with band energies, 2 runs (68 atoms, 18 k-points): 19 s (bands at 21 k-points) and 27 s (bands at 60 k-points) on 16 vCPUs (AMD EPYC).", "r²SCAN+SOC single point with band energies (68 atoms, 18 k-points, with a search for the band edges over many further k-points): 39 s on 16 vCPUs (AMD EPYC).", "Together these used 31 vCPU-minutes."]}}